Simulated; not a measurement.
{"formula": "NbIrP", "space_group": "Pnma", "property": "Bader charges", "method": {"name": "r²SCAN, with Bader's analysis of the density", "program": "our DFT code", "known_error": "In our tests on over 100 crystals, our DFT code's and VASP's mean charges of an element differed by 0.01 e in the median, and by about 0.3 e at most, in perchlorates, where our DFT code's match a calculation with all the electrons."}, "notes": ["A Bader charge is not an oxidation state: in a salt it's usually smaller, and in an alloy it also counts how the atoms share the space.", "Our own script averages the atoms' charges, and gives any maximum of the density on a bond between two like atoms of a non-metal or metalloid to those atoms.", "Electrons between the atoms, as in an electride, count as an atom's unless the density has a maximum there.", "The values leave out spin–orbit coupling."], "caution": "The crystal's structure or ground state is in some doubt; see the notes after the results.", "structure": {"cell": {"a": 6.208, "b": 3.901, "c": 7.146}, "sites": [["Nb", "4c", 0.0309, 0.25, 0.1685], ["Ir", "4c", 0.1388, 0.25, 0.5709], ["P", "4c", 0.2568, 0.25, 0.8805]], "relaxed_in": "r²SCAN", "starting_structure": "a calculated one from the Alexandria database"}, "values": {"mean_charges_e": {"Nb": 1.32, "Ir": -0.74, "P": -0.59}, "mean_basin_volumes_Å3": {"Nb": 12.9, "Ir": 16.9, "P": 13.4}}, "ground_state": {"method": "r²SCAN", "program": "our DFT code", "energy_above_hull_meV_per_atom": 71, "magnetic_order": "antiferromagnetic"}, "notes_on_the_results": {"notes": ["The remaining notes are on the crystal's structure and ground state.", "DFT often gives a metal weak moments that the real one lacks, so this one's may not be real.", "In its magnetic order, a distortion shifts atoms by up to 0.01 Å, which is averaged out in the structure that is given."]}, "run_times": {"this_property": ["Our DFT code, r²SCAN single point with Bader charges (24 atoms, 264 k-points, spin-polarised): 89 s on 16 vCPUs (Intel Xeon)."]}}